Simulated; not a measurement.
{"subject": "A step of wet etching: the Si–C bond of Si(OH)₃–CH₃, attacked in water by OH⁻, with 6 further water molecules", "context": "The cluster is a free molecule that stands for one site of a low-k organosilicate, with no lattice to hold it. The etchant is met in TMAH, KOH and ammonia baths. Clusters and etchants are crossed systematically, so this needn't be a workable etch, and one step's rate isn't a film's etch rate.", "cluster_smiles": "O[Si:1](O)(O)[CH3:2]", "etchant_smiles": "[OH-:3]", "numbered_atoms": "1 is the centre, 2 leaves it, and 3 or an atom like it attacks. Protons on N, O, S and halogens are free to move, so the names are of the starting forms.", "total_charge": -1, "method": {"search": "A learned potential (OrbMol-v2), with a correction for the solvent that we fitted to DFT, searched at random for the complexes, intermediates and saddles, with protons passing directly or by way of the other molecules. It kept only paths on which the named etchant breaks the named bond, though a water may bind the centre too, and which leave the cluster's other bonds whole. So an attack by another of the molecules, on another bond or on a capping group may be faster. Most of that search ran on a quicker network that we taught to copy the potential, which then refined the lowest. All structures are closed shells, so no path by way of radicals, or of the solid's own electrons and holes, was searched.", "structures_and_vibrations": "B3LYP-D4 in PySCF, in a C-PCM continuum of water with SMD's radii (but at least 2 Å for metals), then converged the lowest candidates, followed each saddle downhill to both its ends by relaxations in short steps, and gave the vibrations, by differences of its forces. Its basis is def2-SVP on H to F, and def2-TZVP on heavier atoms without the main groups' f functions, with diffuse functions on N, chalcogens and halogens. Every structure, vibration and energy here is from DFT or beyond. ", "energies": "Final energies are single points by PySCF, in the def2-TZVPD basis with density fitting, in SMD's continuum of water at 25 °C, with SMD18's radii for Br and I and at least 2 Å for each metal. Elements past Kr have def2's scalar-relativistic core potentials, and there is no other relativity, no spin–orbit coupling and no counterpoise correction. The second continuum is C-PCM, with 1.2 times the van der Waals radii (1.32 Å for H, and at least 2.4 Å for metals) and no surface tensions. The values in a vacuum are on the same structures. There most ions with two or more negative charges don't bind their last electrons, which only the basis holds in. CCSD(T) is a composite estimate of its basis limit in a vacuum, with ωB97M-V's solvation energy added: Hartree–Fock in quadruple zeta, MP2's correlation extrapolated from triple and quadruple zeta (both by PySCF), and Psi4's DLPNO-CCSD(T) less its local MP2 in triple zeta, with its normal cut-offs, but for a tight one on pairs and looser ones on triples. The bases are jun-cc-pV(n+d)Z for H, B to F and Al to Cl, cc-pwCVnZ for the d block, and aug-cc-pwCVnZ less its highest diffuse shell for the heavier p block, with core potentials from Cu on. The d block's outer cores and the heavier p block's d shells are correlated, and other cores are frozen. On 14 small reactions of ours, the local approximation was 0.014 eV (0.6% of their mean size) from canonical CCSD(T) on average, and at most 0.04 eV (3%), and bound every complex a little too weakly.", "charges_and_bond_orders": "Charges, Wiberg's bond orders (both in intrinsic atomic orbitals) and frontier levels are ωB97M-V's in SMD. Atoms are numbered by their lines in that point's own structure, and angles are in degrees.", "free_energies": "A free energy adds to each method's energy the zero-point and thermal terms of a rigid rotor and harmonic oscillator, with Grimme's free-rotor entropy for soft modes, at 1 mol/L. Each state is the lowest arrangement that was found for it, with no symmetry number or entropy of conformers, so values are for one bond. Changes of conformer and of hydrogen bonds, the moves of protons away from an intermediate's centre or within the reactants' and products' complexes, and a metal's uptake of water are all taken to be fast.", "barriers_and_rates": "The barrier is the largest rise in free energy along the path, from the separate reactants, their complex, or any intermediate that is reached before that rise's top. B3LYP-D4, with estimated thermal terms, judges which minima off the path are so reached. But where such a minimum seemed deep enough to raise the barrier, and its way in lay within about 30 kJ/mol of that top, ωB97M-V at 25 °C settles it for all methods. Every method's barrier is along the path that is lowest by ωB97M-V, which needn't be its own lowest. Rates are Eyring's, with no tunnelling or recrossing. The continuum is that of pure water at 25 °C at every temperature, which is a rough stand-in for a hot or concentrated bath, and its own entropy is counted in the energy. Bringing molecules together costs a gas's entropy here, so a barrier from the separate reactants probably grows too fast with temperature, by roughly 15 kJ/mol in 100 K, and these rates give no reliable activation energy."}, "known_errors": "These calculations missed their check against measurements, in every method. On 31 measured rates of molecules in water, ωB97M-V's barriers are 13 kJ/mol (17%) off on average, which is over a hundredfold in rate. It orders 49 of 53 clearly different pairs of molecules' rates rightly, but its differences are about as far off as the measured ones are large. Against 19 etch rates of Si, Ge and their compounds, each taken as one site's barrier, it's 27 kJ/mol (30%) off, and orders only 16 of 21 clear pairs rightly, so it doesn't predict selectivities. Its 22 activation energies are 30 kJ/mol (51%) too low on average. No molecule tested an oxidation, fluoride's attack on Si, or any bond of Si or Ge but Si–O, and nothing tested HfO₂, ZrO₂, a low-k film or any III–V compound but AlN. Water's own path also runs in such a bath, so a barrier above water's doesn't mean that this etchant slows the step. In our own tests, three new searches in place of the one, with an earlier and less thorough way of following them up, moved 102 barriers by 4 kJ/mol (6%) on average, 13 of them by over 10, and by at most 26. Converging and vibrating the structures again in a triple-zeta basis on every atom moved 21 smaller cases' barriers by 1.2 kJ/mol (1.4%) on average, and by at most 4. The forces leave out the grid's response. Adding it, on a finer grid, moved 34 structures' free energies by 0.3 kJ/mol on average (0.4% of a typical barrier), and by at most 3.", "separate_reactants": {"about": "The zero of every level is the cluster alone at 1 mol/L, and the etchant together with its waters at 1 mol/L, each in the continuum. The etchant's waters are arranged as in a further search, for forms with fewer hydrogen bonds, whose softer vibrations lower the free energy. ", "cluster": {"centre": "Si2", "centre's_charge": 1.86, "centre's_neighbours": [{"atoms": "Si2–C1", "group": "CH₃, which leaves", "length_ang": 1.842, "bond_order": 0.79, "charge": -0.95}, {"atoms": "Si2–O3", "group": "OH", "length_ang": 1.65, "bond_order": 0.74, "charge": -0.92, "hydrogen_bonds_accepted": 0, "angle_from_the_leaving_atom": 114}, {"atoms": "Si2–O4", "group": "OH", "length_ang": 1.65, "bond_order": 0.74, "charge": -0.92, "hydrogen_bonds_accepted": 0, "angle_from_the_leaving_atom": 114}, {"atoms": "Si2–O5", "group": "OH", "length_ang": 1.651, "bond_order": 0.75, "charge": -0.92, "hydrogen_bonds_accepted": 0, "angle_from_the_leaving_atom": 106}], "highest_filled_eV": -11.13, "lowest_empty_eV": 0.699}, "etchant_with_its_waters": {"molecules": "OH⁻ + 6 H₂O", "highest_filled_eV": -10.06}}, "mechanism": "associative: the centre takes a new group, and the bond breaks afterwards", "lowest_path_found": [{"point": "the reactants' complex", "molecules": "SiCH₅O₃⁻ + 7 H₂O", "free_energy_at_25_C_kJ_per_mol": {"ωB97M-V": -5.6, "PBE0-D3(BJ)": -9.6, "r²SCAN-D4": -11.9, "LC-ωPBE-D3(BJ)": 0.4, "ωB97M-V in C-PCM": -11.8}, "energy_without_thermal_terms_by_ωB97M-V_kJ_per_mol": -86.1, "centre": "Si2", "centre's_charge": 1.78, "centre's_neighbours": [{"atoms": "Si2–C5", "group": "CH₃, which leaves", "length_ang": 1.858, "bond_order": 0.77, "charge": -0.94}, {"atoms": "Si2–O1", "group": "O", "length_ang": 1.606, "bond_order": 0.9, "charge": -1.03, "hydrogen_bonds_accepted": 3, "angle_from_the_leaving_atom": 114}, {"atoms": "Si2–O3", "group": "OH", "length_ang": 1.68, "bond_order": 0.68, "charge": -0.92, "hydrogen_bonds_accepted": 1, "angle_from_the_leaving_atom": 109}, {"atoms": "Si2–O4", "group": "OH", "length_ang": 1.662, "bond_order": 0.73, "charge": -0.95, "hydrogen_bonds_accepted": 0, "angle_from_the_leaving_atom": 106}]}, {"point": "saddle 1", "what": "Between the two ends of its descents, Si2–O9 forms and H25 moves from O9 to O11.", "unstable_mode_per_cm": "203i", "that_mode_mostly_changes": ["Si2–O9"], "free_energy_at_25_C_kJ_per_mol": {"ωB97M-V": 60.3, "PBE0-D3(BJ)": 63.9, "r²SCAN-D4": 56.5, "LC-ωPBE-D3(BJ)": 71.4, "ωB97M-V in C-PCM": 53.4}, "energy_without_thermal_terms_by_ωB97M-V_kJ_per_mol": -22.8, "centre": "Si2", "centre's_charge": 1.79, "centre's_neighbours": [{"atoms": "Si2–C5", "group": "CH₃, which leaves", "length_ang": 1.86, "bond_order": 0.79, "charge": -0.92}, {"atoms": "Si2–O1", "group": "OH", "length_ang": 1.673, "bond_order": 0.7, "charge": -0.88, "hydrogen_bonds_accepted": 1, "angle_from_the_leaving_atom": 117}, {"atoms": "Si2–O3", "group": "OH", "length_ang": 1.686, "bond_order": 0.69, "charge": -0.96, "hydrogen_bonds_accepted": 0, "angle_from_the_leaving_atom": 102}, {"atoms": "Si2–O4", "group": "OH", "length_ang": 1.682, "bond_order": 0.69, "charge": -0.89, "hydrogen_bonds_accepted": 1, "angle_from_the_leaving_atom": 118}, {"atoms": "Si2–O9", "group": "OH", "length_ang": 2.363, "bond_order": 0.21, "charge": -0.97, "hydrogen_bonds_accepted": 1, "angle_from_the_leaving_atom": 85}], "other_changing_bonds": [{"atoms": "O9–H25", "length_ang": 1.425, "bond_order": 0.28}, {"atoms": "O11–H25", "length_ang": 1.071, "bond_order": 0.59}]}, {"point": "intermediate 1", "what": "an adduct", "molecules": "SiCH₇O₄⁻ + 6 H₂O", "free_energy_at_25_C_kJ_per_mol": {"ωB97M-V": 39.6, "PBE0-D3(BJ)": 42.1, "r²SCAN-D4": 39.7, "LC-ωPBE-D3(BJ)": 47.1, "ωB97M-V in C-PCM": 32.2}, "energy_without_thermal_terms_by_ωB97M-V_kJ_per_mol": -49.2, "centre": "Si2", "centre's_charge": 1.77, "centre's_neighbours": [{"atoms": "Si2–C5", "group": "CH₃, which leaves", "length_ang": 1.888, "bond_order": 0.75, "charge": -0.93}, {"atoms": "Si2–O1", "group": "OH", "length_ang": 1.713, "bond_order": 0.65, "charge": -0.88, "hydrogen_bonds_accepted": 1, "angle_from_the_leaving_atom": 120}, {"atoms": "Si2–O3", "group": "OH", "length_ang": 1.837, "bond_order": 0.5, "charge": -0.91, "hydrogen_bonds_accepted": 1, "angle_from_the_leaving_atom": 92}, {"atoms": "Si2–O4", "group": "OH", "length_ang": 1.782, "bond_order": 0.54, "charge": -0.91, "hydrogen_bonds_accepted": 1, "angle_from_the_leaving_atom": 96}, {"atoms": "Si2–O6", "group": "OH", "length_ang": 1.708, "bond_order": 0.66, "charge": -0.88, "hydrogen_bonds_accepted": 1, "angle_from_the_leaving_atom": 120}]}, {"point": "saddle 2", "what": "Between the two ends of its descents, Si2–C5 breaks and H22 moves from O4 to C5.", "unstable_mode_per_cm": "387i", "that_mode_mostly_changes": ["C5–H22"], "free_energy_at_25_C_kJ_per_mol": {"ωB97M-V": 132.0, "PBE0-D3(BJ)": 133.8, "r²SCAN-D4": 129.0, "LC-ωPBE-D3(BJ)": 151.0, "ωB97M-V in C-PCM": 122.0}, "energy_without_thermal_terms_by_ωB97M-V_kJ_per_mol": 50.8, "centre": "Si2", "centre's_charge": 1.87, "centre's_neighbours": [{"atoms": "Si2–C5", "group": "CH₃, which leaves", "length_ang": 2.733, "bond_order": 0.2, "charge": -1.06}, {"atoms": "Si2–O1", "group": "OH", "length_ang": 1.661, "bond_order": 0.7, "charge": -0.91, "hydrogen_bonds_accepted": 1, "angle_from_the_leaving_atom": 176}, {"atoms": "Si2–O3", "group": "OH", "length_ang": 1.656, "bond_order": 0.74, "charge": -0.91, "hydrogen_bonds_accepted": 0, "angle_from_the_leaving_atom": 82}, {"atoms": "Si2–O4", "group": "OH", "length_ang": 1.671, "bond_order": 0.68, "charge": -0.9, "hydrogen_bonds_accepted": 2, "angle_from_the_leaving_atom": 73}, {"atoms": "Si2–O9", "group": "OH", "length_ang": 1.663, "bond_order": 0.7, "charge": -0.89, "hydrogen_bonds_accepted": 1, "angle_from_the_leaving_atom": 82}], "other_changing_bonds": [{"atoms": "O4–H22", "length_ang": 1.023, "bond_order": 0.66}, {"atoms": "C5–H22", "length_ang": 1.844, "bond_order": 0.14}]}, {"point": "the products' complex", "molecules": "SiH₃O₄⁻ + CH₄ + 6 H₂O", "free_energy_at_25_C_kJ_per_mol": {"ωB97M-V": -96.2, "PBE0-D3(BJ)": -91.5, "r²SCAN-D4": -103.6, "LC-ωPBE-D3(BJ)": -85.2, "ωB97M-V in C-PCM": -102.8}, "energy_without_thermal_terms_by_ωB97M-V_kJ_per_mol": -173.3, "centre": "Si2", "centre's_charge": 1.87, "centre's_neighbours": [{"atoms": "Si2–C5", "group": "CH₄, which leaves", "length_ang": 4.391, "bond_order": 0, "charge": -0.67}, {"atoms": "Si2–O1", "group": "OH", "length_ang": 1.664, "bond_order": 0.68, "charge": -0.92, "hydrogen_bonds_accepted": 1}, {"atoms": "Si2–O3", "group": "OH", "length_ang": 1.662, "bond_order": 0.7, "charge": -0.93, "hydrogen_bonds_accepted": 0}, {"atoms": "Si2–O4", "group": "O", "length_ang": 1.589, "bond_order": 0.95, "charge": -1.09, "hydrogen_bonds_accepted": 2}, {"atoms": "Si2–O9", "group": "OH", "length_ang": 1.655, "bond_order": 0.72, "charge": -0.95, "hydrogen_bonds_accepted": 0}], "imaginary_modes_counted_as_real_per_cm": ["21i"]}], "barrier": {"at_25_C_kJ_per_mol": {"ωB97M-V": 137.6, "PBE0-D3(BJ)": 143.4, "r²SCAN-D4": 140.9, "LC-ωPBE-D3(BJ)": 151.0, "ωB97M-V in C-PCM": 133.8}, "range_over_the_methods_kJ_per_mol": 17.2, "that_range_as_percent_of_ωB97M-V's_barrier": 13, "by_ωB97M-V_it_runs": "from the reactants' complex to saddle 2", "its_parts_by_ωB97M-V_kJ_per_mol": {"energy_in_a_vacuum": 80.4, "the_continuum": 56.5, "zero_point_energy": -4.6, "thermal_enthalpy": -2.5, "minus_T_times_entropy": 7.8}, "the_same_rise_by_the_structures'_B3LYP-D4_kJ_per_mol": 172.0}, "rates": [{"celsius": 25, "barrier_by_ωB97M-V_kJ_per_mol": 137.6, "log10_of_the_rate_per_second_with_1_mol_per_L_of_etchant": {"ωB97M-V": -11.3, "PBE0-D3(BJ)": -12.3, "r²SCAN-D4": -11.9, "LC-ωPBE-D3(BJ)": -13.7, "ωB97M-V in C-PCM": -10.6}, "log10_of_the_dilute_rate_constant_from_the_separate_reactants_by_ωB97M-V_L_per_mol_s": -10.3}, {"celsius": 80, "barrier_by_ωB97M-V_kJ_per_mol": 144.6, "log10_of_the_rate_per_second_with_1_mol_per_L_of_etchant": {"ωB97M-V": -8.5, "PBE0-D3(BJ)": -8.8, "r²SCAN-D4": -8.1, "LC-ωPBE-D3(BJ)": -11.3, "ωB97M-V in C-PCM": -7.1}}], "net_reaction": {"about": "That bond's reaction with the neutral reagent, between separate molecules in the continuum with no explicit water, each at 1 mol/L but for water, which is pure. Against eight measured equilibria, ωB97M-V's net reactions are 28 kJ/mol (109%) too favourable for the four in which HF replaces a borate's OH, and 6 (47%) off on average for the rest.", "smiles": "C[Si](O)(O)O + O >> C + O[Si](O)(O)O", "free_energy_at_25_C_kJ_per_mol": {"ωB97M-V": -99.2, "PBE0-D3(BJ)": -93.7, "r²SCAN-D4": -103.7, "LC-ωPBE-D3(BJ)": -94.5, "CCSD(T)": -100.1, "ωB97M-V in C-PCM": -107.6}, "energy_without_thermal_terms_by_ωB97M-V_kJ_per_mol": -90.0}, "starts_in_the_search": 7585, "doubts": ["Some of these results are doubtful; see the notes after them."], "series": ["Si–CH₃, with OH or F on the centre, in which what changes is the number of F groups on the centre", "Si–CH₃, with OH or OSiH₃ on the centre, in which what changes is the number of OSiH₃ groups on the centre", "Si–CH₃, with OH or CH₃ on the centre, in which what changes is the number of CH₃ groups on the centre", "Si(OH)₃ bound to an organic group, in which what changes is the group that leaves", "Si(OH)₃ bound to a bridging C, in which what changes is the group that leaves", "Si(OH)₃–CH₃ with each etchant"], "structures_ang": {"the separate cluster": ["C -1.303 -0.130 0.599", "Si 0.368 -0.042 -0.171", "O 1.531 -0.867 0.659", "O 0.465 -0.794 -1.636", "O 0.737 1.563 -0.290", "H -1.301 0.343 1.595", "H -1.620 -1.178 0.714", "H -2.048 0.391 -0.025", "H 1.711 -0.606 1.575", "H -0.128 -0.497 -2.342", "H 1.587 1.818 -0.679"], "the reactants' complex": ["O -1.247 -0.192 -0.400", "Si -0.862 1.268 0.149", "O 0.795 1.516 0.015", "O -1.191 1.459 1.767", "C -1.755 2.649 -0.716", "O -3.791 -0.884 -0.566", "O -0.348 -1.051 -2.681", "O 0.094 -0.562 3.197", "O -0.146 -2.203 0.963", "O 2.420 0.471 2.023", "O 2.587 -1.749 0.282", "O 2.025 -0.128 -1.847", "H -4.123 -0.918 0.342", "H 1.253 1.017 -0.700", "H -0.800 0.771 2.357", "H -2.847 2.545 -0.600", "H -1.460 3.633 -0.317", "H -1.529 2.637 -1.795", "H -2.828 -0.609 -0.475", "H -0.773 -0.548 -3.392", "H -0.752 -0.697 -1.820", "H -0.050 -1.250 2.503", "H 0.977 -0.198 2.955", "H -0.569 -1.469 0.428", "H 0.801 -2.167 0.715", "H 1.860 0.958 1.375", "H 2.648 -0.347 1.531", "H 3.273 -2.410 0.111", "H 2.493 -1.232 -0.556", "H 1.214 -0.479 -2.308", "H 2.633 0.168 -2.541"], "saddle 1": ["O 0.085 -1.263 -0.062", "Si -0.289 -0.747 1.485", "O -1.923 -1.166 1.482", "O -0.479 0.906 1.728", "C 0.357 -1.776 2.893", "O -1.880 2.445 -0.078", "O -3.389 0.156 -0.580", "O -0.087 1.894 -2.140", "O 1.905 0.126 1.413", "O -1.308 -0.652 -2.280", "O 2.220 1.350 -0.737", "O 2.458 -1.159 -1.685", "H 1.006 -1.171 -0.376", "H -2.475 -0.727 0.799", "H 0.400 1.312 1.813", "H 1.252 -2.343 2.595", "H 0.640 -1.136 3.744", "H -0.406 -2.490 3.240", "H -1.410 1.952 0.634", "H -2.831 -0.208 -1.300", "H -2.977 1.037 -0.411", "H -1.267 2.353 -0.847", "H -0.456 1.004 -2.323", "H 2.594 -0.539 1.543", "H 2.127 0.856 0.209", "H -0.807 -0.975 -1.486", "H -1.214 -1.340 -2.955", "H 2.931 2.001 -0.655", "H 0.749 1.724 -1.638", "H 1.992 -1.236 -2.531", "H 2.482 -0.187 -1.494"], "intermediate 1": ["O 1.453 -0.833 -0.182", "Si 1.360 0.861 -0.426", "O 1.694 1.124 1.362", "O 0.839 0.479 -2.087", "C 2.906 1.823 -0.922", "O -0.106 1.698 -0.169", "O -0.586 -2.586 -0.437", "O 0.128 -0.084 3.140", "O -3.771 -0.106 1.005", "O -2.531 1.010 -1.228", "O -1.739 -1.752 1.970", "O -1.297 -1.041 -2.683", "H -0.219 -3.481 -0.487", "H 2.627 1.030 1.601", "H 0.768 1.272 -2.637", "H 3.070 1.870 -2.009", "H 2.851 2.854 -0.536", "H 3.802 1.365 -0.467", "H 1.699 -1.034 0.732", "H 0.200 -1.977 -0.399", "H -1.335 -2.108 1.147", "H 0.711 -0.583 3.731", "H 0.741 0.361 2.483", "H -3.362 0.294 0.202", "H -3.062 -0.687 1.368", "H -1.669 1.307 -0.845", "H -2.263 0.253 -1.797", "H -0.166 2.073 0.721", "H -1.045 -1.171 2.365", "H -0.486 -0.486 -2.509", "H -1.215 -1.745 -2.007"], "saddle 2": ["O -0.160 -1.546 0.215", "Si -0.252 -0.320 1.332", "O 0.288 -1.073 2.704", "O 0.742 0.863 0.696", "C -0.357 1.825 3.023", "O 3.330 0.370 -0.042", "O -0.080 1.618 -1.881", "O 0.594 -0.702 -3.273", "O -1.888 -0.030 1.249", "O -2.686 0.644 -1.389", "O -1.655 -1.875 -2.032", "O 2.115 -1.840 -1.233", "H 0.715 -1.693 -0.233", "H 0.342 -0.436 3.435", "H 0.288 1.424 -0.990", "H 0.077 2.834 2.850", "H 0.050 1.504 4.005", "H -1.439 2.009 3.194", "H 3.853 0.155 0.745", "H -1.032 1.382 -1.783", "H 0.425 0.170 -2.842", "H 0.558 1.531 1.449", "H -0.201 -1.222 -3.029", "H -2.121 0.693 1.856", "H 2.432 0.602 0.302", "H -2.512 0.495 -0.435", "H -2.504 -0.240 -1.773", "H -1.188 -1.841 -1.157", "H -2.085 -2.742 -2.074", "H 1.684 -1.445 -2.028", "H 2.665 -1.113 -0.861"], "the products' complex": ["O -0.948 -0.938 0.477", "Si -0.916 0.499 1.315", "O -0.823 0.037 2.909", "O 0.256 1.464 0.846", "C 2.276 -2.268 2.513", "O 2.662 0.566 0.367", "O -0.037 2.337 -1.590", "O 0.087 -0.043 -3.009", "O -2.428 1.153 1.157", "O -2.785 1.904 -1.502", "O -2.370 -0.843 -1.872", "O 1.314 -1.465 -0.936", "H -0.098 -1.194 0.029", "H -0.664 0.742 3.553", "H 0.122 2.050 -0.628", "H 2.233 -3.005 3.328", "H 1.352 -1.674 2.505", "H 3.137 -1.601 2.667", "H 3.053 0.261 1.199", "H 0.458 3.159 -1.723", "H 0.114 0.848 -2.588", "H 2.383 -2.788 1.551", "H -0.805 -0.379 -2.779", "H -2.639 1.494 0.255", "H 1.748 0.923 0.617", "H -2.784 0.960 -1.771", "H -1.853 2.188 -1.640", "H -1.968 -0.986 -0.980", "H -2.962 -1.595 -2.029", "H 0.974 -1.000 -1.737", "H 1.911 -0.807 -0.505"]}, "notes_on_the_results": {"doubts": ["The structures' own method gives a barrier 34 kJ/mol higher, so ωB97M-V's own saddle may lie elsewhere."]}, "run_times": ["search by a learned potential (OrbMol-v2) plus a model of solvation (31 atoms): 871 s on 32 vCPUs (Intel Xeon).", "convergence of saddles, with the descents to their ends, by B3LYP-D4 in C-PCM water, in PySCF, 2 runs (31 atoms): 823 to 914 s each on 8 vCPUs (AMD EPYC, Intel Xeon).", "relaxation of the lowest candidates by B3LYP-D4 in C-PCM water, in PySCF, 3 runs (31 atoms): 547 to 593 s each on 8 vCPUs (AMD EPYC, Intel Xeon).", "vibrations by B3LYP-D4 in C-PCM water, in PySCF, 5 runs (31 atoms): 529 to 795 s each on 32 vCPUs (AMD EPYC).", "search by a learned potential (OrbMol-v2) plus a model of solvation, 2 runs (11 to 20 atoms): 84 to 803 s each on 16 vCPUs (AMD EPYC).", "relaxation of the lowest candidates by B3LYP-D4 in C-PCM water, in PySCF, 5 runs (3 to 20 atoms): 17 to 267 s each on 4 vCPUs (AMD EPYC).", "vibrations by B3LYP-D4 in C-PCM water, in PySCF, 4 runs (3 to 11 atoms): 7 to 157 s each on 4 vCPUs (AMD EPYC).", "vibrations by B3LYP-D4 in C-PCM water, in PySCF (20 atoms): 323 s on 16 vCPUs (AMD EPYC).", "search by a learned potential (OrbMol-v2) plus a model of solvation, 3 runs (3 to 9 atoms): 10 to 208 s each on 4 vCPUs (AMD EPYC).", "def2-TZVPD single points in PySCF, in four functionals in SMD water, and in ωB97M-V also in C-PCM and a vacuum, 5 runs (31 atoms): 538 to 968 s each on 8 vCPUs (AMD EPYC).", "def2-TZVPD single points in PySCF, in four functionals in SMD water, and in ωB97M-V also in C-PCM and a vacuum, 5 runs (3 to 20 atoms): 18 to 290 s each on 4 vCPUs (AMD EPYC, Intel Xeon)."]}